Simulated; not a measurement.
{"formula": "Sr2SiTe2S2", "space_group": "P2_1/m", "property": "lattice thermal conductivity", "of": {"temperature_K": 600}, "method": {"name": "the phonons' Boltzmann equation with three-phonon, four-phonon and isotope scattering, and wave-like tunnelling between branches, on forces from r²SCAN+rVV10", "program": "The DFT code, phono3py 4.13 and FourPhonon 1.3, with our own scripts for the force constants", "known_error": "In our test of r²SCAN near 300 K on 7 crystals with such strongly damped phonons, it was typically a factor of 1.4 from the measured value, and mostly too low."}, "notes": ["Te and S are ordered here on sites with like surroundings, over which a real sample may mix them at random. The conductivity is the ordered model's. Scattering by disorder is left out, so the disordered alloy's may be several times lower, above all where it mixes unlike masses.", "The conductivity is a mean over directions, for the perfect lattice as it is at 0 K, whether or not that survives to this temperature.", "The force constants were fitted to the forces in 100 randomly displaced supercells, with Born charges found by perturbation theory with r²SCAN.", "The strongest bonds set the cubic forces' share, which says little of a loosely held atom.", "The carriers' medians are weighted by the heat that each mode carries, and that of the free path needn't be the product of the other two. These medians follow whichever modes still carry the heat, so more scattering can raise them.", "Branches are counted from the lowest at each wavevector.", "The phonons' mesh has 567 wavevectors, and a listed mode's share of the heat is that of all its equivalent wavevectors together. The modes nearest Γ also stand for the longer waves that the mesh misses, so their shares, and those of the lowest frequencies, depend on the mesh. The four-phonon rates are sampled at random, so the lifetime and share of a mode that is scattered mostly that way can be far off.", "Tunnelling between branches is in the conductivity, and is left out of the shares of the heat and of the medians.", "An element's sites are numbered in the order in which the structure lists them.", "Wavevectors q are in the reciprocal axes of the conventional cell.", "The values leave out spin–orbit coupling.", "The remaining notes are on the crystal's structure and ground state.", "The gap in r²SCAN+rVV10 is typically 20 to 30% too narrow, by our tests."], "caution": "Some of these results are doubtful; see the notes after them.", "values": {"conductivity_W_per_m_K": 0.61, "conductivity_by_axis_W_per_m_K": {"a": 0.6, "b": 0.63, "c": 0.59}, "principal_conductivities_W_per_m_K": [0.59, 0.61, 0.63], "isotopically_pure_conductivity_W_per_m_K": 0.61, "conductivity_in_100_nm_grains_W_per_m_K": 0.53, "conductivity_by_axis_within_one_100_nm_grain_W_per_m_K": {"a": 0.49, "b": 0.58, "c": 0.51}, "frequency_below_which_heat_is_carried_in_100_nm_grains_cm-1": {"50%": 36, "90%": 150}, "percent_of_heat_by_the_lowest_three_branches_in_100_nm_grains": 66, "lattice_thermal_diffusivity_mm2_per_s": 0.42, "isochoric_heat_capacity_MJ_per_m3_K": 1.43, "heat_carriers": {"median_free_path_nm": 9.2, "median_speed_km_per_s": 1.9, "median_lifetime_ps": 4.3, "percent_of_heat_capacity_that_carries_half_the_heat": 0.61}, "frequency_below_which_heat_is_carried_cm-1": {"50%": 31, "90%": 137}, "percent_of_heat_by_frequency_cm-1": {"0 to 20": 29, "20 to 40": 35, "40 to 60": 14, "60 to 80": 6, "80 to 100": 3, "100 to 120": 2, "120 to 140": 2, "140 to 160": 3, "160 to 180": 1, "180 to 200": 1, "over 200": 5}, "percent_of_heat_by_branch": {"1": 29, "2": 20, "3": 23, "4": 2, "5": 1, "6": 2, "7 to 42": 23}, "modes_that_carry_the_most_heat": [{"branch": 3, "at": "q = (1/9, 0, 0)", "equivalent_wavevectors": 2, "frequency_cm-1": 19, "speed_km_per_s": 3.4, "lifetime_ps": 34, "percent_of_heat": 5.6}, {"branch": 1, "at": "q = (1/9, 0, −1/7)", "equivalent_wavevectors": 2, "frequency_cm-1": 12, "speed_km_per_s": 2.2, "lifetime_ps": 42, "percent_of_heat": 3.1}, {"branch": 3, "at": "q = (0, 0, 1/7)", "equivalent_wavevectors": 2, "frequency_cm-1": 22, "speed_km_per_s": 3.9, "lifetime_ps": 11, "percent_of_heat": 2.5}, {"branch": 2, "at": "q = (0, 0, 1/7)", "equivalent_wavevectors": 2, "frequency_cm-1": 13, "speed_km_per_s": 3.0, "lifetime_ps": 15, "percent_of_heat": 2.1}, {"branch": 1, "at": "q = (1/9, 0, 1/7)", "equivalent_wavevectors": 2, "frequency_cm-1": 15, "speed_km_per_s": 1.9, "lifetime_ps": 39, "percent_of_heat": 1.6}, {"branch": 3, "at": "q = (1/9, 0, −1/7)", "equivalent_wavevectors": 2, "frequency_cm-1": 27, "speed_km_per_s": 3.9, "lifetime_ps": 6.9, "percent_of_heat": 1.6}, {"branch": 3, "at": "q = (0, 1/9, 0)", "equivalent_wavevectors": 2, "frequency_cm-1": 21, "speed_km_per_s": 3.6, "lifetime_ps": 8.2, "percent_of_heat": 1.6}, {"branch": 1, "at": "q = (0, 1/9, 0)", "equivalent_wavevectors": 2, "frequency_cm-1": 11, "speed_km_per_s": 2.0, "lifetime_ps": 26, "percent_of_heat": 1.5}], "heat_capacity_weighted_anharmonic_linewidth_percent_of_frequency": 7.1, "cubic_forces_at_classical_thermal_displacements_percent_of_harmonic": 26, "four_phonon_percent_of_heat_carrying_phonons_scattering": 19, "tunnelling_percent_of_conductivity": 25}, "structure": {"cell": {"a": 7.127, "b": 6.79, "c": 8.57, "beta": 107.42}, "sites": [["Sr", "2e", 0.2045, 0.25, 0.05], ["Sr", "2e", 0.217, 0.25, 0.5551], ["Si", "2e", 0.7834, 0.25, 0.6945], ["Te", "2e", 0.6057, 0.25, 0.9052], ["Te", "2e", 0.6044, 0.25, 0.3969], ["S", "4f", 0.0197, 0.5058, 0.2555]], "relaxed_in": "r²SCAN+rVV10", "starting_structure": "a guess, made by putting other elements into another crystal's structure, and relaxing or resizing it with learned potentials"}, "ground_state": {"method": "r²SCAN+rVV10", "program": "dft", "energy_above_hull_meV_per_atom": 0, "magnetic_order": "none"}, "notes_on_the_results": {"notes": ["The direction of the lowest principal value lies 30° from c.", "The conductivity would be 24% higher without four-phonon scattering, and unchanged in the relaxation-time approximation.", "Our own correction for the longest sound waves, which phono3py's mesh samples poorly, gives 11% of the conductivity.", "The grains' walls are taken to scatter every phonon. The conductivity in grains includes 0.15 W/(m K) of tunnelling, which was calculated again with the walls' scattering added to the modes' widths. The values by axis within one grain include tunnelling.", "Tunnelling isn't calculated again for the mean values without four-phonon scattering and with one isotope of each element, but is held at 0.15 W/(m K).", "By the fitted force constants, the lowest optical mode at Γ is 49 cm⁻¹, moving the atoms mostly along b, with 65% of its kinetic energy on Te (64% on Te2) and 28% on Sr (28% on Sr1); and the lowest mode of the waves that double the cell, at q = (1/2, 0, 1/2), is 31 cm⁻¹, with 55% of its kinetic energy on Te (29% on Te2 and 26% on Te1) and 30% on Sr (16% on Sr1 and 14% on Sr2). Under 40 cm⁻¹ the fit can be off by tens of cm⁻¹, and can hide a weak instability. A mode can be low because its atoms are heavy, so these shares needn't show which atom is held most loosely.", "At 600 K its phonons are strongly damped. Heat then also shifts their frequencies, which is left out, and can change the value by a third or more.", "A separate calculation of its harmonic spectrum, by frozen waves, found no imaginary mode at its own wavevectors."]}, "run_times": {"this_property": ["Drawing of randomly displaced supercells: 2 s on 4 vCPUs (Intel Xeon).", "r²SCAN+rVV10 single point, 104 runs: from 10 s (42 atoms, 6 k-points) to 38 s (70 atoms, 12 k-points) on 16 vCPUs (AMD EPYC), summing to 30 min.", "r²SCAN DFPT permittivity and Born charges with their ground state (14 atoms, 40 k-points, further k-points of its own for the field's response): 73 s on 16 vCPUs (AMD EPYC).", "phono3py and FourPhonon, phonon Boltzmann transport with three-phonon scattering and randomly sampled four-phonon processes, after a fit of force constants to given forces (14 atoms, 567 three-phonon q-points): 5.4 min on 16 vCPUs (AMD EPYC).", "Together these used 9.8 vCPU-hours."]}}